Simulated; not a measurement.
{"formula": "C22H28N6O8Zn", "space_group": "P-1", "property": "electric field gradients and quadrupole couplings", "method": {"name": "r²SCAN+rVV10", "program": "dft", "known_error": "In our tests on 74 crystals, 83 quadrupole couplings of various elements lay typically 10% from the measured ones, and within 25% four times in five, though small ones can be far off."}, "notes": ["The gradients are for atoms at rest. Vzz is the tensor's principal value of largest size. A coupling is the size of eQVzz/h, for the isotope's tabulated quadrupole moment Q (Stone, IAEA, INDC(NDS)-0833, 2021). A site's number counts its element's sites in the structure's order.", "Our tests had no ²H, and no ¹⁴N in a molecule. Where water or a CH₃, NH₃ or NH₄ group turns, a measured coupling is an average, and can be far smaller.", "The remaining notes are on the crystal's structure and ground state.", "The gap in r²SCAN+rVV10 is typically 20 to 30% too narrow, by our tests."], "caution": "Some of these results are doubtful; see the notes after them.", "structure": {"cell": {"a": 6.164, "b": 6.92, "c": 13.536, "alpha": 89.47, "beta": 81.11, "gamma": 75.9}, "sites": [["N", "2i", 0.1626, 0.9905, 0.8522], ["N", "2i", 0.2308, 0.9446, 0.6912], ["N", "2i", 0.4364, 0.8893, 0.7214], ["H", "2i", 0.0088, 0.3386, 0.075], ["H", "2i", 0.0797, 0.4385, 0.202], ["H", "2i", 0.0666, 0.8349, 0.4183], ["H", "2i", 0.1098, 0.9404, 0.2349], ["H", "2i", 0.1356, 0.068, 0.407], ["H", "2i", 0.2136, 0.2999, 0.9904], ["H", "2i", 0.2552, 0.3901, 0.3499], ["H", "2i", 0.307, 0.6556, -0.0153], ["H", "2i", 0.268, 0.7585, 0.5688], ["H", "2i", 0.3382, 0.734, 0.0904], ["H", "2i", 0.3468, 0.986, 0.5444], ["H", "2i", 0.3852, 0.3421, 0.4703], ["H", "2i", 0.4376, 0.7023, 0.3768], ["H", "2i", 0.5143, 0.8892, 0.868], ["Zn", "1a", 0, 0, 0], ["C", "2i", 0.0097, 0.9914, 0.4432], ["C", "2i", 0.0253, 0.5167, 0.7263], ["C", "2i", 0.0519, 0.4841, 0.546], ["C", "2i", 0.0684, 0.0048, 0.7694], ["C", "2i", 0.0753, 0.4578, 0.3591], ["C", "2i", 0.2192, 0.9184, 0.5861], ["C", "2i", 0.257, 0.4324, 0.7208], ["C", "2i", 0.2828, 0.3924, 0.5418], ["C", "2i", 0.3699, 0.4088, 0.8124], ["C", "2i", 0.3834, 0.3675, 0.6273], ["C", "2i", 0.3877, 0.9192, 0.8191], ["O", "2i", 0.143, 0.234, 0.0465], ["O", "2i", 0.2498, 0.4815, 0.8951], ["O", "2i", 0.2893, 0.7765, 0.0249], ["O", "2i", 0.4253, 0.6815, 0.1974]], "relaxed_in": "r²SCAN+rVV10", "starting_structure": "a measured one from the Crystallography Open Database"}, "values": {"sites": {"N1": {"Vzz_1e21_V_per_m2": -5.44, "asymmetry": 0.46, "Vzz_axis": "at 53° to its shortest bond (to C)", "isotope": "14N", "quadrupole_coupling_size_MHz": 2.69, "highest_NQR_line_MHz": 2.32}, "N2": {"Vzz_1e21_V_per_m2": -5.85, "asymmetry": 0.6, "Vzz_axis": "at 87° to its shortest bond (to C)", "isotope": "14N", "quadrupole_coupling_size_MHz": 2.89, "highest_NQR_line_MHz": 2.6}, "N3": {"Vzz_1e21_V_per_m2": -8.78, "asymmetry": 0.84, "Vzz_axis": "at 33° to its shortest bond (to C)", "isotope": "14N", "quadrupole_coupling_size_MHz": 4.34, "highest_NQR_line_MHz": 4.16}, "H1": {"Vzz_1e21_V_per_m2": 3.18, "asymmetry": 0.1, "isotope": "2H", "quadrupole_coupling_size_MHz": 0.22, "highest_NQR_line_MHz": 0.171}, "H2": {"Vzz_1e21_V_per_m2": 2.86, "asymmetry": 0.05, "isotope": "2H", "quadrupole_coupling_size_MHz": 0.198, "highest_NQR_line_MHz": 0.151}, "H3": {"Vzz_1e21_V_per_m2": 2.7, "asymmetry": 0.03, "isotope": "2H", "quadrupole_coupling_size_MHz": 0.186, "highest_NQR_line_MHz": 0.141}, "H4": {"Vzz_1e21_V_per_m2": 2.73, "asymmetry": 0.1, "isotope": "2H", "quadrupole_coupling_size_MHz": 0.189, "highest_NQR_line_MHz": 0.147}, "H5": {"Vzz_1e21_V_per_m2": 2.65, "asymmetry": 0.04, "isotope": "2H", "quadrupole_coupling_size_MHz": 0.183, "highest_NQR_line_MHz": 0.139}, "H6": {"Vzz_1e21_V_per_m2": 3.48, "asymmetry": 0.11, "isotope": "2H", "quadrupole_coupling_size_MHz": 0.241, "highest_NQR_line_MHz": 0.187}, "H7": {"Vzz_1e21_V_per_m2": 2.82, "asymmetry": 0.08, "isotope": "2H", "quadrupole_coupling_size_MHz": 0.195, "highest_NQR_line_MHz": 0.15}, "H8": {"Vzz_1e21_V_per_m2": 3.62, "asymmetry": 0.12, "isotope": "2H", "quadrupole_coupling_size_MHz": 0.25, "highest_NQR_line_MHz": 0.195}, "H9": {"Vzz_1e21_V_per_m2": 2.65, "asymmetry": 0.06, "isotope": "2H", "quadrupole_coupling_size_MHz": 0.183, "highest_NQR_line_MHz": 0.14}, "H10": {"Vzz_1e21_V_per_m2": 2.69, "asymmetry": 0.16, "isotope": "2H", "quadrupole_coupling_size_MHz": 0.186, "highest_NQR_line_MHz": 0.147}, "H11": {"Vzz_1e21_V_per_m2": 2.72, "asymmetry": 0.07, "isotope": "2H", "quadrupole_coupling_size_MHz": 0.188, "highest_NQR_line_MHz": 0.144}, "H12": {"Vzz_1e21_V_per_m2": 2.91, "asymmetry": 0.08, "isotope": "2H", "quadrupole_coupling_size_MHz": 0.201, "highest_NQR_line_MHz": 0.155}, "H13": {"Vzz_1e21_V_per_m2": 2.89, "asymmetry": 0.04, "isotope": "2H", "quadrupole_coupling_size_MHz": 0.2, "highest_NQR_line_MHz": 0.151}, "H14": {"Vzz_1e21_V_per_m2": 2.76, "asymmetry": 0.08, "isotope": "2H", "quadrupole_coupling_size_MHz": 0.19, "highest_NQR_line_MHz": 0.146}, "Zn": {"Vzz_1e21_V_per_m2": -4.35, "asymmetry": 0.46, "isotope": "67Zn", "quadrupole_coupling_size_MHz": 12.8, "highest_NQR_line_MHz": 3.71}, "C1": {"Vzz_1e21_V_per_m2": -0.91, "asymmetry": 0.74}, "C2": {"Vzz_1e21_V_per_m2": 3.53, "asymmetry": 0.06}, "C3": {"Vzz_1e21_V_per_m2": 2.82, "asymmetry": 0.39}, "C4": {"Vzz_1e21_V_per_m2": -2.36, "asymmetry": 0.29}, "C5": {"Vzz_1e21_V_per_m2": 3.09, "asymmetry": 0.15}, "C6": {"Vzz_1e21_V_per_m2": 3.58, "asymmetry": 0.14}, "C7": {"Vzz_1e21_V_per_m2": 2.7, "asymmetry": 0.34}, "C8": {"Vzz_1e21_V_per_m2": 2.73, "asymmetry": 0.11}, "C9": {"Vzz_1e21_V_per_m2": 3.7, "asymmetry": 0.3}, "C10": {"Vzz_1e21_V_per_m2": 3.3, "asymmetry": 0.05}, "C11": {"Vzz_1e21_V_per_m2": -2.51, "asymmetry": 0.55}, "O1": {"Vzz_1e21_V_per_m2": -12.3, "asymmetry": 0.8, "isotope": "17O", "quadrupole_coupling_size_MHz": 7.63, "highest_NQR_line_MHz": 2.08}, "O2": {"Vzz_1e21_V_per_m2": -12.4, "asymmetry": 0.72, "isotope": "17O", "quadrupole_coupling_size_MHz": 7.65, "highest_NQR_line_MHz": 2.12}, "O3": {"Vzz_1e21_V_per_m2": -13.4, "asymmetry": 0.69, "isotope": "17O", "quadrupole_coupling_size_MHz": 8.28, "highest_NQR_line_MHz": 2.31}, "O4": {"Vzz_1e21_V_per_m2": -12.8, "asymmetry": 0.45, "isotope": "17O", "quadrupole_coupling_size_MHz": 7.9, "highest_NQR_line_MHz": 2.28}}}, "ground_state": {"method": "r²SCAN+rVV10", "program": "dft", "energy_above_hull_meV_per_atom": 160, "magnetic_order": "none"}, "notes_on_the_results": {"notes": ["By Löwdin's projections, N1's p orbital along the axis of Vzz holds 1.56 electrons, and the two across it 1.23 each on average; N2's p orbital along the axis of Vzz holds 1.45 electrons, and the two across it 1.14 each on average; N3's p orbital along the axis of Vzz holds 1.54 electrons, and the two across it 1.12 each on average. These counts move charge from anions to cations, so they compare only between sites with like neighbours, and to about 0.03 electron. In our tests such counts followed large changes of a gradient, but not always those of about 10%.", "Where the asymmetry is near 1, Vzz's sign and axis say little.", "The remaining notes are on the crystal's structure and ground state.", "Its volume ends 6% smaller than in the measured structure from which it began. The calculation leaves out thermal and zero-point expansion."]}, "run_times": {"this_property": ["r²SCAN+rVV10 single point with electric field gradients (65 atoms, 80 k-points): 32 s on 16 vCPUs (AMD EPYC).", "r²SCAN+rVV10 single point (65 atoms, 80 k-points): 51 s on 16 vCPUs (AMD EPYC).", "Together these used 22 vCPU-minutes."]}}